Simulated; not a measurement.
{"formula": "Eu5Sn3H", "space_group": "I4/mcm", "property": "magnetic moments under pressure", "method": {"name": "r²SCAN, from cells of slightly less and more volume with the shape and atoms relaxed, at 0 K", "program": "dft", "known_error": "In our tests of r²SCAN on three strongly magnetic metals, the net moment's fall with pressure was within 12% of the measured one in two of them, but three times too small in YFe₂, and in 29 crystals whose d ln m/d ln V was 1 or more, another meta-GGA found no magnetic order in half, and typically differed by a factor of two in the rest."}, "notes": ["The values leave out spin–orbit coupling.", "The remaining notes are on the crystal's structure and ground state.", "r²SCAN can make the volume of a compound of divalent Eu 5% too small.", "r²SCAN can choose the wrong magnetic order in a metal."], "caution": "The crystal's structure or ground state is in some doubt; see the notes after the results.", "values": {"log_moment_slope_with_log_volume": 0.02, "hydrostatic_bulk_modulus_GPa": 36.2}, "structure": {"cell": {"a": 8.41, "c": 15.192}, "sites": [["Eu", "4c", 0, 0, 0], ["Eu", "16l", 0.1644, 0.6644, 0.1519], ["Sn", "4a", 0, 0, 0.25], ["Sn", "8h", 0.3766, 0.8766, 0], ["H", "4b", 0, 0.5, 0.25]], "relaxed_in": "r²SCAN", "starting_structure": "a calculated one from the Materials Project"}, "ground_state": {"method": "r²SCAN", "program": "dft", "energy_above_hull_meV_per_atom": 0, "magnetic_order": "antiferromagnetic"}, "notes_on_the_results": {"notes": ["With 2% less and more volume (steps of 0.02 in ln V), and the shape and atoms relaxed, in the same magnetic order, the pressure changes by +0.75 and −0.70 GPa, which is a bulk modulus of 36.2 GPa. Each 1% of volume changes a by 0.25% and c by 0.51%.", "The integral of the spin density's size, which is 3.97 μB per atom, changes by −0.03% when squeezed and by +0.04% when stretched, so d ln m/d ln V is 0.02.", "The remaining notes are on the crystal's structure and ground state.", "In its magnetic order, a distortion shifts atoms by up to 0.06 Å, which is averaged out in the structure that is given.", "r²SCAN puts europium's filled 4f states too high, which often closes a gap. In that functional the crystal's electrons nearly fill whole bands, so the real one may well be a semiconductor.", "Spin–orbit coupling takes the ground state's density of states at the Fermi level from 1.14 to 2.15 per eV per atom. So large a change may come from a sharp peak, and is then unreliable."]}, "run_times": {"this_property": ["r²SCAN relaxation in a fixed cell, 7 runs (36 atoms, 100 k-points, spin-polarised): from 1.7 min (1 step) to 3.7 min (4 steps) on 16 vCPUs (AMD EPYC), summing to 18 min."]}}